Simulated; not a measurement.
{"formula": "TiCl3", "space_group": "P-1", "property": "Bader charges", "method": {"name": "r²SCAN+U+rVV10 (U = 1.4 eV on Ti), with Bader's analysis of the density", "program": "our DFT code", "known_error": "In our tests on over 100 crystals, our DFT code's and VASP's mean charges of an element differed by 0.01 e in the median, and by about 0.3 e at most, in perchlorates, where our DFT code's match a calculation with all the electrons."}, "notes": ["A Bader charge is not an oxidation state: in a salt it's usually smaller, and in an alloy it also counts how the atoms share the space.", "Our own script averages the atoms' charges, and gives any maximum of the density on a bond between two like atoms of a non-metal or metalloid to those atoms.", "The remaining notes are on the crystal's structure and ground state.", "In our tests on five chlorides and bromides, the gap in r²SCAN with a U was up to 1.5 eV too narrow.", "r²SCAN+U+rVV10 can choose the wrong magnetic order, or give one to a crystal that really has none.", "A U can give moments to a compound with one d electron that really has none, as it does the metal SrVO₃, and VO₂, whose ions really pair.", "With a U, an order of the d orbitals can distort a crystal far more than it really does."], "values": {"mean_charges_e": {"Ti": 1.92, "Cl": -0.64}, "mean_basin_volumes_Å3": {"Ti": 9.5, "Cl": 28.9}}, "structure": {"cell": {"a": 6.107, "b": 6.223, "c": 6.787, "alpha": 63.44, "beta": 63.83, "gamma": 60.64}, "sites": [["Ti", "2i", 0.1608, 0.178, 0.0005], ["Cl", "2i", 0.0631, 0.7744, 0.2369], ["Cl", "2i", 0.23, 0.5798, 0.7581], ["Cl", "2i", 0.4172, 0.0686, 0.2365]], "relaxed_in": "r²SCAN+U+rVV10 (U = 1.4 eV on Ti)", "starting_structure": "a measured one from the Crystallography Open Database"}, "ground_state": {"method": "r²SCAN+U+rVV10", "program": "our DFT code", "energy_above_hull_meV_per_atom": 0, "magnetic_order": "antiferromagnetic"}, "notes_on_the_results": {"notes": ["The remaining notes are on the crystal's structure and ground state.", "The crystal's relaxation began in space group R-3 with 8 atoms in the primitive cell, and didn't keep that symmetry."]}, "run_times": {"this_property": ["Our DFT code, r²SCAN+U+rVV10 single point with Bader charges (16 atoms, 108 k-points, spin-polarised): 31 s on 16 vCPUs (AMD EPYC)."]}}